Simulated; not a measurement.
{"formula": "Sr(OH)2·H2O", "space_group": "Pmc2_1", "property": "band gap", "method": {"name": "HSE06, without phonons or spin–orbit coupling, but for the values that name the coupling", "program": "dft"}, "notes": ["Coordinates of k are in the reciprocal axes of the conventional cell."], "caution": "The crystal's structure or ground state is in some doubt; see the notes after the results.", "structure": {"cell": {"a": 3.646, "b": 6.117, "c": 6.578}, "sites": [["Sr", "2a", 0, 0.1317, 0], ["O", "2a", 0, 0.2837, 0.3767], ["O", "2b", 0.5, 0.0632, 0.7162], ["O", "2b", 0.5, 0.4425, 0.011], ["H", "2b", 0.5, 0.2029, 0.648], ["H", "2b", 0.5, 0.4696, 0.1556], ["H", "4c", 0.2091, 0.3766, 0.4245]], "relaxed_in": "r²SCAN+rVV10", "starting_structure": "a calculated one from the Materials Project"}, "values": {"band_gap_eV": 6.33, "gap_type": "indirect", "valence_top_at": "zone-boundary point k = (0, 0.5, 0)", "conduction_bottom_at": "Γ", "least_direct_gap_eV": 6.36, "least_direct_gap_at": "Γ", "band_gap_with_spin_orbit_eV": 6.32}, "ground_state": {"method": "r²SCAN+rVV10", "program": "dft", "energy_above_hull_meV_per_atom": 0, "band_gap_eV": 5.01, "magnetic_order": "none"}, "notes_on_the_results": {"notes": ["The gap with spin–orbit coupling is HSE06's, less the 0.01 eV that the coupling takes from the gap in r²SCAN on this structure.", "The remaining notes are on the crystal's structure and ground state.", "The crystal's relaxation began in space group P2_1 with 16 atoms in the primitive cell, and ended within 0.03 Å of the higher symmetry of space group Pmc2_1.", "Learned potentials relaxed some other structures of this formula and put them higher, and DFT didn't calculate them, so one may still be lower."], "on_the_method": {"known_error": "In our tests on 19 crystals other than halides to which it gave over 6 eV, HSE06 missed the measured gap, mostly an edge of absorption, by 0.65 eV on average, and was usually too narrow."}}, "run_times": {"this_property": ["HSE06 single point with band energies (16 atoms, 45 k-points, bands at 7 k-points): 11 s on 16 vCPUs (Intel Xeon).", "r²SCAN single point, 2 runs (16 atoms): 12 s (60 k-points) and 36 s (240 k-points) on 4 vCPUs (Intel Xeon).", "r²SCAN single point with band energies (16 atoms, 60 k-points, bands at 145 k-points): 8 s on 16 vCPUs (Intel Xeon).", "r²SCAN single point with band energies (16 atoms, 60 k-points, bands at 10 k-points): 10 s on 4 vCPUs (Intel Xeon).", "r²SCAN+SOC single point with band energies (16 atoms, 60 k-points, with a search for the band edges over many further k-points): 28 s on 16 vCPUs (Intel Xeon).", "Together these used 16 vCPU-minutes.", "Of these, the runs added for a study of the band edges with spin–orbit coupling (methods run: r²SCAN, r²SCAN+SOC) used 13 vCPU-minutes.", "A calculation may also rest on runs that weren't added for it."]}}